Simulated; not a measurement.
{"formula": "FeNi3Pd4", "space_group": "C2/m", "property": "Bader charges", "method": {"name": "r²SCAN, with Bader's analysis of the density", "program": "our DFT code", "known_error": "In our tests on over 100 crystals, our DFT code's and VASP's mean charges of an element differed by 0.01 e in the median, and by about 0.3 e at most, in perchlorates, where our DFT code's match a calculation with all the electrons."}, "notes": ["Sites are numbered by element in the order of the structure's list, and are given only where an element's atoms differ by 0.05 e or more.", "A Bader charge is not an oxidation state: in a salt it's usually smaller, and in an alloy it also counts how the atoms share the space.", "Our own script averages the atoms' charges, and gives any maximum of the density on a bond between two like atoms of a non-metal or metalloid to those atoms.", "Electrons between the atoms, as in an electride, count as an atom's unless the density has a maximum there.", "The remaining notes are on the crystal's structure and ground state.", "r²SCAN puts the magnetic metals Cr, Fe and Co too low in energy beside many of their compounds, so one that has been made can seem unstable, most of all where that element is among its competing phases.", "r²SCAN can give a metal moments that are too large, or that the real one lacks, and can choose the wrong order."], "values": {"mean_charges_e": {"Fe": 0.76, "Ni": 0.22, "Pd": -0.35}, "charges_of_unlike_sites_e": {"Pd1": -0.39, "Pd2": -0.32}, "mean_basin_volumes_Å3": {"Fe": 10.4, "Ni": 11.1, "Pd": 15.3}}, "structure": {"cell": {"a": 8.157, "b": 3.818, "c": 7.629, "beta": 117.99}, "sites": [["Fe", "2a", 0, 0, 0], ["Ni", "2c", 0, 0, 0.5], ["Ni", "4i", 0.4987, 0, 0.7491], ["Pd", "4i", 0.2492, 0, 0.875], ["Pd", "4i", 0.2491, 0, 0.3755]], "relaxed_in": "r²SCAN", "starting_structure": "a calculated one from the Alexandria database"}, "ground_state": {"method": "r²SCAN", "program": "our DFT code", "energy_above_hull_meV_per_atom": 68, "magnetic_order": "ferromagnetic"}, "run_times": {"this_property": ["Our DFT code, r²SCAN single point with Bader charges (8 atoms, 882 k-points, spin-polarised): 93 s on 16 vCPUs (AMD EPYC)."]}}